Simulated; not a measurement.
{"subject": "Diffusion of one Al adatom on Rh(110)", "series": ["Adatoms on Rh(110), in which the adatom changes", "Al adatoms on metals' fcc (110) faces, in which the substrate's metal changes"], "substrate": "The cell has Rh₈₄ and one adatom, in 10.69 × 11.34 Å at 90°, and is 23.5 Å high. It was cut from the fcc crystal (a = 3.780 Å in PBEsol), with close-packed rows along x, and its lowest 36 atoms are held. The clean slab was relaxed in each semilocal method, also from one random shake, which found nothing lower by over 0.02 eV. No other reconstruction was tried, whatever the real face does.", "method": {"PBEsol": "Plane-wave PAW in the DFT code, with a cutoff of 420 eV (the middle of a smooth one), 3 × 3 k-points centred on Γ, Gaussian smearing of 0.15 eV extrapolated to zero, and a dipole correction. Sites and saddles were run without spin, unless a test of each found a lower magnetic state. Each site and saddle is converged to 0.03 eV/Å on DFT's own forces, and each saddle's DFT curvature along its path is negative or nearly zero, unless a doubt says otherwise. Forces had an SCF tolerance of 1e-6 eV an atom, which is looser than the default. Each energy had the default, and the program's search for lower electronic states. In a magnetic slab that search keeps the order of the slab's moments.", "r²SCAN+rVV10": "Converged in the same way at its own lattice constant (+0.2%), with a cutoff of 450 eV. Its points began at PBEsol's, and it had no search of its own for other sites or paths.", "RPBE": "Converged in the same way at its own lattice constant (+1.9%), with a cutoff of 420 eV. Its points began at PBEsol's, and it had no search of its own for other sites or paths.", "search": "The learned potential PET-MAD-S v1.6.0, corrected to this case's 20 PBEsol points, proposed the structures. From 7 unlike places it found 1 site and traced 2 paths between sites, and 2 exchanges with one surface atom, of which DFT followed the lowest if it came within about 0.6 eV of the hops. Every energy here is DFT's, but which sites a saddle joins, and the stability of each point in other directions, rest on that corrected potential.", "left_out": "The energies have no zero-point or thermal part, and no spin–orbit coupling. The cell is neutral, and the surface has no defects but those named."}, "known_errors": ["Against 87 measured barriers on flat faces, mostly of metals, r²SCAN+rVV10's median error is 26% (0.08 eV), more often too high than too low, which misses our mark of 20%. Between cases that share an adatom or a substrate and differ by over 0.1 eV, it has the right order in 169 of 186 pairs, with a mean error of 47% of the mean difference. The measurements have errors too, and those of different laboratories sometimes differ severalfold. On the 67 that all three have, the median errors are 25% in r²SCAN+rVV10, 26% in PBEsol and 19% in RPBE.", "Against 26 measured adsorption energies of metal atoms, nearly all on metals, r²SCAN+rVV10's median error is 26% (0.53 eV; always guessing the measured median gives 15%), and it binds too strongly in 21. That misses our mark of 10%.", "A harder search from other starts, begun on another potential, was made for 24 random cases of this sort. It changed none of 31 barriers by over 0.03 eV, and 2 more had a value in only one of the searches. Rearranged structures are only met by chance, and it met one over 0.1 eV below the usual search's lowest in 1 of those cases. In one its lowest site was 1.6 eV (20%) higher.", "In 15 random cases on flat metals, two more layers with a finer k-mesh and more vacuum changed barriers by a mean of 0.01 eV (2% of their mean size) and at most 0.03 eV, and adsorption energies by a mean of 0.04 eV (1% or less of their mean size) and at most 0.14 eV. In 1 case the larger cell gave no barrier. In one more the two cells' lowest sites were unlike structures, 2.8 eV apart.", "In 11 random cases on flat metals, a wider cell changed barriers by a mean of 0.01 eV (3% of their mean size) and at most 0.07 eV, and adsorption energies by a mean of 0.04 eV (1% of their mean size) and at most 0.11 eV. In one more the two cells' lowest sites were unlike structures, 1.1 eV apart."], "meanings": "An adsorption energy is from the clean slab and the free atom, and is negative where the atom binds. A barrier for hopping is the highest saddle on the lowest route that was found from the adatom's lowest site to a copy of it, less that site's energy. A structure counts as rearranged, and not as a site, if an atom of the slab has left its place, or if the adatom lies over 2 Å below where it would touch the slab from above (by covalent radii). In an exchange the adatom takes a surface atom's place, and that atom becomes the adatom. Its barrier also counts from the lowest site.", "doubts": ["Some of these results are doubtful; see the notes after them."], "energies_eV": {"barrier for hopping, in the easiest direction": {"PBEsol": 0.288, "r²SCAN+rVV10": 0.221, "RPBE": 0.25}, "barrier for hopping, in any other direction": {"PBEsol": 1.494, "r²SCAN+rVV10": 1.433, "RPBE": 1.314}, "barrier for exchange with a surface atom": {"PBEsol": 0.714, "r²SCAN+rVV10": 0.502, "RPBE": 0.569}, "adsorption energy": {"PBEsol": -5.593, "r²SCAN+rVV10": -5.436, "RPBE": -4.704}}, "agreement_between_methods": ["The barrier for hopping spans 0.067 eV among these 3 methods, or 26% of their mean size.", "The adsorption energy spans 0.889 eV among these 3 methods, or 17% of their mean size.", "Of the easiest hop and exchange, the easiest hop is lower in PBEsol, r²SCAN+rVV10 and RPBE.", "They agree on the sign of each energy that more than one of them gives."], "rates_per_second": {"about": "At 25, 100, 250 and 400 °C, for crossing one copy of that saddle from the site that its barrier counts from, by transition-state theory with no tunnelling or recrossing. Every method takes PBEsol's prefactors, which treat the adatom alone, on a held slab, as a quantum harmonic oscillator. The prefactors haven't been checked against measurements, and an error of 0.1 eV in a barrier changes a rate 49-fold at 25 °C and 5.6-fold at 400 °C.", "hopping, in the easiest direction": {"prefactor": "2.9e12, 2.9e12, 2.9e12, 3.0e12 (from vibrations of 4.0, 7.2 and 9.0 THz at the site, and 8.0 and 10.9 THz across the saddle)", "PBEsol": "3.9e7, 3.8e8, 5.0e9, 2.1e10", "r²SCAN+rVV10": "5.3e8, 3.0e9, 2.2e10, 6.6e10", "RPBE": "1.7e8, 1.2e9, 1.2e10, 4.0e10", "fastest_over_slowest": "14, 8, 4.4, 3.2"}, "hopping, in any other direction": {"prefactor": "4.7e12, 4.7e12, 4.6e12, 4.6e12 (from vibrations of 4.0, 7.2 and 9.0 THz at the site, and 6.2 and 9.1 THz across the saddle)", "PBEsol": "2.6e-13, 3.1e-8, 1.9e-2, 3.0e1", "r²SCAN+rVV10": "2.8e-12, 2.1e-7, 7.2e-2, 8.6e1", "RPBE": "2.9e-10, 8.3e-6, 1.0e0, 6.7e2", "fastest_over_slowest": "1.1e3, 2.7e2, 54, 22"}, "exchange with a surface atom": {"prefactor": "2.9e12, 2.9e12, 2.9e12, 3.0e12 (assumed to be that for hopping in the easiest direction, so these rates may be tenfold off or more)", "PBEsol": "2.5e0, 6.6e2, 3.9e5, 1.3e7", "r²SCAN+rVV10": "9.4e3, 4.8e5, 4.3e7, 5.2e8", "RPBE": "6.9e2, 6.0e4, 9.7e6, 1.6e8", "fastest_over_slowest": "3.8e3, 7.3e2, 1.1e2, 39"}}, "routes_in_PBEsol": {"barrier for hopping, in the easiest direction": "The route runs along the close-packed rows. On the corrected potential the route has 1 move, of 2.7 Å, and advances by (-2.7, 0.0) Å.", "barrier for hopping, in any other direction": "The route runs across the close-packed rows. On the corrected potential the route has 1 move, of 3.8 Å, and advances by (0.0, -3.8) Å.", "barrier for exchange with a surface atom": "On the corrected potential the Rh atom that is pushed out ends 4.5 Å from where the adatom was, across the close-packed rows."}, "sites_and_saddles_in_PBEsol": {"lowest site": {"place": "a hollow of the trough", "nearest_neighbours_A": "1 Rh at 2.43, 4 Rh at 2.56", "height_over_the_clean_slab's_outermost_atom_A": 1.14, "most_displaced_atom_of_the_slab": "Rh, by 0.10 Å", "adatom's_Bader_charge_e": 1.32, "adatom's_Hirshfeld_moment_muB": 0.0, "change_in_the_work_function_eV": -0.06, "atoms_around_the_adatom_A": "Al 0.00 0.00 0.00; Rh 0.00 0.00 -2.43; Rh -1.35 -1.88 -1.09; Rh 1.35 -1.88 -1.09; Rh -1.35 1.89 -1.09; Rh 1.35 1.89 -1.09; Rh -2.68 0.00 -2.32; Rh 2.69 0.00 -2.32"}, "saddle of the hop in the easiest direction": {"energy_over_the_lowest_site_eV": 0.288, "place": "a long bridge, in the trough", "nearest_neighbours_A": "2 Rh at 2.32, 2 Rh at 2.64", "height_over_the_clean_slab's_outermost_atom_A": 1.11, "most_displaced_atom_of_the_slab": "Rh, by 0.18 Å", "adatom's_Bader_charge_e": 1.41, "adatom's_Hirshfeld_moment_muB": 0.0, "change_in_the_work_function_eV": -0.09, "adatom's_rough_share_of_the_motion_along_the_path": 0.96, "atoms_around_the_adatom_A": "Al 0.00 0.00 0.00; Rh 0.00 -2.06 -1.07; Rh 0.00 2.06 -1.07; Rh -1.34 0.00 -2.27; Rh 1.34 0.00 -2.27; Rh -2.68 -1.92 -1.08; Rh -2.68 1.92 -1.08; Rh 2.69 -1.92 -1.08; Rh 2.69 1.92 -1.08; Rh 0.00 -1.89 -3.68; Rh 0.00 1.89 -3.68"}, "saddle of the hop in another direction": {"energy_over_the_lowest_site_eV": 1.494, "place": "a short bridge, on a row", "nearest_neighbours_A": "2 Rh at 2.35", "height_over_the_clean_slab's_outermost_atom_A": 1.92, "most_displaced_atom_of_the_slab": "Rh, by 0.10 Å", "adatom's_Bader_charge_e": 1.02, "adatom's_Hirshfeld_moment_muB": 0.0, "change_in_the_work_function_eV": -0.2, "adatom's_rough_share_of_the_motion_along_the_path": 0.99, "atoms_around_the_adatom_A": "Al 0.00 0.00 0.00; Rh 1.42 0.01 -1.87; Rh -1.42 0.01 -1.87; Rh 0.00 -1.87 -3.09; Rh 0.00 1.89 -3.10; Rh 1.33 -3.77 -1.91; Rh -1.33 -3.77 -1.91; Rh 1.33 3.78 -1.91; Rh -1.33 3.78 -1.91; Rh 4.03 0.01 -1.92; Rh -4.03 0.01 -1.92"}, "saddle of the exchange": {"energy_over_the_lowest_site_eV": 0.714, "nearest_neighbours_A": "1 Rh at 2.36, 1 Rh at 2.46, 1 Rh at 2.48, 1 Rh at 2.49", "height_over_the_clean_slab's_outermost_atom_A": 0.77, "most_displaced_atom_of_the_slab": "Rh, by 1.03 Å, with its neighbours 1 Al at 2.36, 2 Rh at 2.50, 1 Rh at 2.76, 1 Rh at 2.77, 1 Rh at 2.92 Å", "adatom's_Bader_charge_e": 1.52, "adatom's_Hirshfeld_moment_muB": 0.0, "change_in_the_work_function_eV": 0.0, "adatom's_rough_share_of_the_motion_along_the_path": 0.24, "atoms_around_the_adatom_A": "Al 0.00 0.00 0.00; Rh -0.01 -2.35 -0.25; Rh -0.01 2.34 -0.74; Rh 1.37 0.42 -2.03; Rh -1.38 0.42 -2.03; Rh 2.57 -1.50 -0.75; Rh -2.59 -1.50 -0.75; Rh -0.01 -1.48 -3.30; Rh 2.68 2.32 -0.76; Rh -2.69 2.32 -0.76; Rh -0.01 2.31 -3.34; Rh 1.37 -3.38 -2.05; Rh -1.39 -3.38 -2.05"}, "end of the exchange": {"nearest_neighbours_A": "1 Rh at 2.52, 1 Rh at 2.59, 1 Rh at 2.61, 1 Rh at 2.63, 1 Rh at 2.64, 1 Rh at 2.65, 1 Rh at 2.66, 1 Rh at 2.77", "height_over_the_clean_slab's_outermost_atom_A": 0.06, "most_displaced_atom_of_the_slab": "Rh, by 2.55 Å, with its neighbours 1 Rh at 2.50, 1 Rh at 2.52, 1 Al at 2.52, 1 Rh at 2.64, 1 Rh at 2.67 Å", "place": "in the place of the atom that it pushed out", "adatom's_Bader_charge_e": 1.69, "adatom's_Hirshfeld_moment_muB": 0.0, "change_in_the_work_function_eV": -0.09, "atoms_around_the_adatom_A": "Al 0.00 0.00 0.00; Rh 1.40 -1.74 1.17; Rh -1.31 -1.84 -1.28; Rh -1.28 1.91 -1.24; Rh 1.38 1.88 -1.22; Rh 0.05 0.04 -2.64; Rh -2.65 0.04 -0.04; Rh 1.38 -1.84 -1.34; Rh 2.77 0.00 -0.01; Rh 0.05 -3.70 -0.03; Rh -2.63 0.04 -2.63; Rh 2.73 0.05 -2.64; Rh 0.05 3.82 -0.06"}}, "clean_surface": {"work_function_eV": {"PBEsol": 4.78, "r²SCAN+rVV10": 4.71, "RPBE": 4.5}, "top_layer's_d_band_centre_from_the_Fermi_level_eV": {"PBEsol": {"Rh": -1.75}}, "largest_Hirshfeld_moment_of_an_atom_muB": {"PBEsol": 0.0, "r²SCAN+rVV10": 0.97, "RPBE": 0.0}}, "free_atom": {"moment_muB": {"PBEsol": 1.0, "r²SCAN+rVV10": 1.0, "RPBE": 1.0}}, "notes_on_the_results": {"doubts": ["The clean slab is magnetic in r²SCAN+rVV10 (up to 0.97 μB on an atom), but not in PBEsol and RPBE. That magnetism may be an error of the functional, which its values then carry."]}, "run_times": ["r²SCAN+rVV10 relaxation of a bulk metal in the DFT code (1 atoms): 9 s on 8 vCPUs (AMD EPYC).", "r²SCAN+rVV10 relaxation of a clean slab (84 atoms): 2,043 s on 16 vCPUs (AMD EPYC).", "PBEsol relaxation of a bulk metal in the DFT code (1 atoms): 8 s on 8 vCPUs (AMD EPYC).", "PBEsol relaxation of a clean slab, 2 runs (84 atoms): 88 to 456 s each on 16 vCPUs (AMD EPYC).", "search for sites and paths on the learned potential PET-MAD-S v1.6.0 (85 atoms): 248 s on 8 vCPUs (AMD EPYC).", "PBEsol single points that steer the search in the DFT code, 2 runs (85 atoms): 15 s each on one H100.", "search for sites and paths on the learned potential PET-MAD-S v1.6.0, corrected to the DFT points so far, 2 runs (85 atoms): 220 to 353 s each on 8 vCPUs (AMD EPYC, Intel Xeon).", "PBEsol points that settle a minimum, and its search for lower states, in the DFT code, 2 runs (85 atoms): 32 to 39 s each on one H100.", "PBEsol points that settle a saddle, and its search for lower states, in the DFT code, 3 runs (85 atoms): 38 to 60 s each on one H100.", "PBEsol single point of a clean slab, with the search for lower states, in the DFT code (84 atoms): 378 s on 16 vCPUs (AMD EPYC).", "PBEsol states of a free atom in the DFT code (1 atoms): 65 s on 8 vCPUs (AMD EPYC).", "PBEsol single points for the adatom's vibrations in the DFT code, 3 runs (85 atoms): 20 to 30 s each on one H100.", "r²SCAN+rVV10 single point of a clean slab, with the search for lower states, in the DFT code (84 atoms): 506 s on 16 vCPUs (AMD EPYC).", "r²SCAN+rVV10 states of a free atom in the DFT code (1 atoms): 222 s on 8 vCPUs (AMD EPYC).", "r²SCAN+rVV10 points that settle a minimum, and its search for lower states, in the DFT code (85 atoms): 55 s on one H100.", "r²SCAN+rVV10 points that settle a saddle, and its search for lower states, in the DFT code, 3 runs (85 atoms): 49 to 63 s each on one H100.", "RPBE relaxation of a bulk metal in the DFT code (1 atoms): 8 s on 8 vCPUs (AMD EPYC).", "RPBE relaxation of a clean slab, 2 runs (84 atoms): 84 to 387 s each on 16 vCPUs (AMD EPYC).", "RPBE single point of a clean slab, with the search for lower states, in the DFT code (84 atoms): 395 s on 16 vCPUs (AMD EPYC).", "RPBE states of a free atom in the DFT code (1 atoms): 41 s on 8 vCPUs (AMD EPYC).", "RPBE points that settle a minimum, and its search for lower states, in the DFT code (85 atoms): 36 s on one H100.", "RPBE points that settle a saddle, and its search for lower states, in the DFT code, 3 runs (85 atoms): 42 to 67 s each on one H100."]}